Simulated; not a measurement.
{"formula": "NbV2O7", "space_group": "Pa-3", "property": "orbital make-up of the electronic states", "method": {"name": "r²SCAN+U (U = 1 eV on V), with Löwdin's projections of the states", "program": "our DFT code", "known_error": "In our tests on eleven compounds of Cr to Ni, VASP's U, which acts on other orbitals than our DFT code's, gave the d states 1 to 9 points more of the valence edge, in one made the lowest empty state another band's, and moved the d states' centre up by up to 0.4 eV and the anion's p down by up to 0.6 in the five where those were compared, while another choice of orbitals often changes a share by 10 to 60% of itself."}, "notes": ["Our DFT code projects the states on free atoms' orbitals, made orthogonal by Löwdin's method, and our own script averages over energy, so counts and shares are approximate.", "A shell's centre is the mean energy of the middle 80% of its filled states, over all its element's atoms, and its marks are the means around their 10% and 90% points. Its count includes its share of the bonds, so a formally empty shell has one too.", "What a shell has below the lowest energy that is counted, as in the 2s bands of N, O and F, is left out, so its count can be short.", "Energies are from the Fermi level, and states are counted down to −12 eV. A shell may have gaps between its marks, so its centre is a mean and needn't be a level. Weight in a distant band can pull a mark far out, and the centre too.", "The U lowers the filled states of the shell that it acts on and raises the empty ones, so these figures depend on its size.", "Densities of states are of both spins, and are converged to about 5%, except beside narrow peaks and in dips. Those at the Fermi level are averaged over about 0.1 eV, so beside a steep edge they take in its tail.", "The rest of the states lies in shells that aren't named, such as most elements' outer s, or in no orbital, as between the atoms. Most metals' empty p shells aren't projected on, so their neighbours' counts and shares take in part of that weight.", "The remaining notes are on the crystal's structure and ground state.", "r²SCAN+U can choose the wrong magnetic order, or give one to a crystal that really has none.", "A U can give moments to a compound with one d electron that really has none, as it does the metal SrVO₃, and VO₂, whose ions really pair."], "caution": "The crystal's structure or ground state is in some doubt; see the notes after the results.", "values": {"filled_shells": {"Nb 4d": {"electrons_per_atom": 2.5, "centre_eV": -6.13, "lower_mark_eV": -7.5, "upper_mark_eV": -2.3}, "V 3d": {"electrons_per_atom": 2.9, "centre_eV": -5.65, "lower_mark_eV": -7.2, "upper_mark_eV": -2.0}, "O 2p": {"electrons_per_atom": 4.8, "centre_eV": -5.0, "lower_mark_eV": -7.0, "upper_mark_eV": -3.3}}, "states_at_the_fermi_level_per_eV_per_atom": 0.3, "mean_states_per_eV_per_atom_in_ranges_from_the_fermi_level": {"−1.5 to 0 eV": 0.067, "−0.3 to 0 eV": 0.21, "0 to 0.3 eV": 0.25, "0 to 1.5 eV": 0.48}, "shares_at_the_fermi_level_percent": {"V 3d": 59, "Nb 4d": 20, "O 2p": 18, "the rest": 3}, "states_at_the_fermi_level_per_eV_per_atom_of_its_element": {"Nb 4d": 0.6, "V 3d": 0.89, "O 2p": 0.078}}, "structure": {"cell": {"a": 8.749}, "sites": [["Nb", "4a", 0, 0, 0], ["V", "8c", 0.384, 0.384, 0.384], ["O", "4b", 0.5, 0.5, 0.5], ["O", "24d", 0.063, 0.6968, 0.4079]], "relaxed_in": "r²SCAN+U (U = 1 eV on V)", "starting_structure": "a calculated one from the Alexandria database"}, "ground_state": {"method": "r²SCAN+U", "program": "our DFT code", "energy_above_hull_meV_per_atom": 49, "magnetic_order": "ferromagnetic"}, "notes_on_the_results": {"notes": ["Within 1.5 eV of the Fermi level the density of states, per eV and atom and averaged over about 0.1 eV, is highest (0.68) at +0.85 eV. Unaveraged, it is under 0.002, as in a gap or a very light band, from about −2.87 to −0.82 eV.", "The remaining notes are on the crystal's structure and ground state.", "The V ions lie on a symmetry axis and, by a rough count from the net moment, may have their d level partly filled, and no run started from a Jahn–Teller distortion that alternates from ion to ion. So r²SCAN+U could have missed a gap that needs such a distortion, or an order of the orbitals or charges.", "The electrons with a U may settle in several states, and this is the lowest that a search found in this cell.", "The ground state's Fermi level lies about 0.8 eV above a gap of about 2.1 eV, with 4 electrons between them for every 40 atoms.", "The crystal comes out as a metal with its U, which suits insulators: a U favours moments, and an order of charges or orbitals that would open a gap can be missed."]}, "run_times": {"this_property": ["Our DFT code, r²SCAN+U single point with density of states (40 atoms, 4×4×4 k-mesh, 8×8×8 k-mesh for the density of states, spin-polarised): 1.7 min on 16 vCPUs (AMD EPYC)."]}}